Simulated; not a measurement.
{"series": "Responses to fields and strains: Hf0.5Zr0.5O2 with n Ce on cation sites, in a cell of 32 formula units, as a (111) film at 0% strain", "what_changes": "the number n", "about": "These values are gathered from the members' own records, and the series may have further members that aren't given here. A pair of members is compared in the methods that have both. The methods disagree on it if two put it in opposite orders, each by more than any stated margin, and it's otherwise too close to tell if one is within that margin. Signs are counted likewise. A percentage is null where the mean size is within the margin. Agreement between methods doesn't show that they're right.", "quantities": [{"quantity": "the polar phase's static permittivity normal to the film", "methods_and_checks": ["DFT, for one domain at 0 K, from structures that the learned potential PET-MAD proposed. Each functional has its own relaxations. Against measurements, the static permittivity of stress-free cells in r²SCAN+rVV10 had errors of −31 to +145% (8 values) in HfO2 and its alloys and −11 to +27% (6 values) in ZrO2 and its alloys."], "members": [{"member": "n = 0 (Hf16Zr16O64)", "r²SCAN+rVV10": 23.0, "r²SCAN": 23.7, "PBEsol": 24.3, "LDA": 22.8}, {"member": "n = 2 (Hf15Zr15Ce2O64)", "r²SCAN+rVV10": 24.3, "r²SCAN": 25.1, "PBEsol": 25.7, "LDA": 24.2}, {"member": "n = 4 (Hf14Zr14Ce4O64)", "r²SCAN+rVV10": 25.6, "r²SCAN": 26.5, "PBEsol": 27.2, "LDA": 25.5}], "agreement": {"margin": 0.3, "all methods": {"on_each_member's_sign": {"agree": 3, "disagree": 0}, "on_each_pair's_order": {"agree": 3, "disagree": 0}}, "r²SCAN against r²SCAN+rVV10": {"on_each_member's_sign": {"agree": 3, "disagree": 0}, "on_each_pair's_order": {"agree": 3, "disagree": 0}, "mean_difference": 0.8, "mean_absolute_difference_as_percent_of_the_mean_size": 3.3, "mean_absolute_difference_in_changes_between_members_as_percent_of_their_mean_size": 7.7}, "PBEsol against r²SCAN+rVV10": {"on_each_member's_sign": {"agree": 3, "disagree": 0}, "on_each_pair's_order": {"agree": 3, "disagree": 0}, "mean_difference": 1.43, "mean_absolute_difference_as_percent_of_the_mean_size": 5.9, "mean_absolute_difference_in_changes_between_members_as_percent_of_their_mean_size": 11.5}, "LDA against r²SCAN+rVV10": {"on_each_member's_sign": {"agree": 3, "disagree": 0}, "on_each_pair's_order": {"agree": 3, "disagree": 0}, "mean_difference": -0.133, "mean_absolute_difference_as_percent_of_the_mean_size": 0.5, "mean_absolute_difference_in_changes_between_members_as_percent_of_their_mean_size": 3.8}}}, {"quantity": "the polar phase's e33, in C/m²", "methods_and_checks": ["DFT, for one domain at 0 K, from structures that the learned potential PET-MAD proposed. Each functional has its own relaxations. Signs are for an axis along the polarisation, as counted from the fluorite structure. This quantity wasn't checked against measurements in HfO2 or ZrO2."], "members": [{"member": "n = 0 (Hf16Zr16O64)", "r²SCAN+rVV10": -1.51, "r²SCAN": -1.37, "PBEsol": -1.44, "LDA": -1.61}, {"member": "n = 2 (Hf15Zr15Ce2O64)", "r²SCAN+rVV10": -1.56, "r²SCAN": -1.39, "PBEsol": -1.46, "LDA": -1.65}, {"member": "n = 4 (Hf14Zr14Ce4O64)", "r²SCAN+rVV10": -1.57, "r²SCAN": -1.39, "PBEsol": -1.44, "LDA": -1.6}], "agreement": {"margin": 0.015, "all methods": {"on_each_member's_sign": {"agree": 3, "disagree": 0}, "on_each_pair's_order": {"agree": 1, "disagree": 0, "too_close_to_tell": 2}}, "r²SCAN against r²SCAN+rVV10": {"on_each_member's_sign": {"agree": 3, "disagree": 0}, "on_each_pair's_order": {"agree": 2, "disagree": 0, "too_close_to_tell": 1}, "mean_difference": 0.163, "mean_absolute_difference_as_percent_of_the_mean_size": 10.6, "mean_absolute_difference_in_changes_between_members_as_percent_of_their_mean_size": 66.7}, "PBEsol against r²SCAN+rVV10": {"on_each_member's_sign": {"agree": 3, "disagree": 0}, "on_each_pair's_order": {"agree": 1, "disagree": 0, "too_close_to_tell": 2}, "mean_difference": 0.1, "mean_absolute_difference_as_percent_of_the_mean_size": 6.5, "mean_absolute_difference_in_changes_between_members_as_percent_of_their_mean_size": 100.0}, "LDA against r²SCAN+rVV10": {"on_each_member's_sign": {"agree": 3, "disagree": 0}, "on_each_pair's_order": {"agree": 1, "disagree": 0, "too_close_to_tell": 2}, "mean_difference": -0.0733, "mean_absolute_difference_as_percent_of_the_mean_size": 4.7, "mean_absolute_difference_in_changes_between_members_as_percent_of_their_mean_size": 116.7}}}, {"quantity": "the polar phase's d33 with its plane clamped, in pm/V", "methods_and_checks": ["DFT, for one domain at 0 K, from structures that the learned potential PET-MAD proposed. Each functional has its own relaxations. Signs are for an axis along the polarisation, as counted from the fluorite structure. This quantity wasn't checked against measurements in HfO2 or ZrO2."], "members": [{"member": "n = 0 (Hf16Zr16O64)", "r²SCAN+rVV10": -2.18, "r²SCAN": -2.38, "PBEsol": -2.06, "LDA": -1.77}, {"member": "n = 2 (Hf15Zr15Ce2O64)", "r²SCAN+rVV10": -2.64, "r²SCAN": -2.91, "PBEsol": -2.49, "LDA": -2.12}, {"member": "n = 4 (Hf14Zr14Ce4O64)", "r²SCAN+rVV10": -2.51, "r²SCAN": -2.86, "PBEsol": -2.26, "LDA": -1.77}], "agreement": {"margin": 0.05, "all methods": {"on_each_member's_sign": {"agree": 3, "disagree": 0}, "on_each_pair's_order": {"agree": 1, "disagree": 0, "too_close_to_tell": 2}}, "r²SCAN against r²SCAN+rVV10": {"on_each_member's_sign": {"agree": 3, "disagree": 0}, "on_each_pair's_order": {"agree": 2, "disagree": 0, "too_close_to_tell": 1}, "mean_difference": -0.273, "mean_absolute_difference_as_percent_of_the_mean_size": 11.2, "mean_absolute_difference_in_changes_between_members_as_percent_of_their_mean_size": 32.6}, "PBEsol against r²SCAN+rVV10": {"on_each_member's_sign": {"agree": 3, "disagree": 0}, "on_each_pair's_order": {"agree": 3, "disagree": 0}, "mean_difference": 0.173, "mean_absolute_difference_as_percent_of_the_mean_size": 7.1, "mean_absolute_difference_in_changes_between_members_as_percent_of_their_mean_size": 28.3}, "LDA against r²SCAN+rVV10": {"on_each_member's_sign": {"agree": 3, "disagree": 0}, "on_each_pair's_order": {"agree": 2, "disagree": 0, "too_close_to_tell": 1}, "mean_difference": 0.557, "mean_absolute_difference_as_percent_of_the_mean_size": 22.8, "mean_absolute_difference_in_changes_between_members_as_percent_of_their_mean_size": 71.7}}}, {"quantity": "the tetragonal phase's static permittivity normal to the film, with its fourfold axis at about 55° to the film's normal", "methods_and_checks": ["DFT, for one domain at 0 K, from structures that the learned potential PET-MAD proposed. Each functional has its own relaxations. Against measurements, the static permittivity of stress-free cells in r²SCAN+rVV10 had errors of −31 to +145% (8 values) in HfO2 and its alloys and −11 to +27% (6 values) in ZrO2 and its alloys."], "members": [{"member": "n = 0 (Hf16Zr16O64)", "r²SCAN+rVV10": 66.4, "r²SCAN": 85.7, "PBEsol": 68.5, "LDA": 48.3}, {"member": "n = 2 (Hf15Zr15Ce2O64)", "r²SCAN+rVV10": 66.0, "r²SCAN": 88.5, "PBEsol": 65.9, "LDA": 46.5}, {"member": "n = 4 (Hf14Zr14Ce4O64)", "note": "In r²SCAN+rVV10, r²SCAN and PBEsol the tetragonal cell has distorted with the cell's own period, and only 54 to 61% of the Hf and Zr that could have eight bonds keep them. That can halve its permittivity. The other methods are in a less distorted form.", "r²SCAN+rVV10": 37.3, "r²SCAN": 39.6, "PBEsol": 38.7, "LDA": 43.8}], "agreement": {"margin": 0.5, "all methods": {"on_each_member's_sign": {"agree": 3, "disagree": 0}, "on_each_pair's_order": {"agree": 2, "disagree": 1}}, "r²SCAN against r²SCAN+rVV10": {"on_each_member's_sign": {"agree": 3, "disagree": 0}, "on_each_pair's_order": {"agree": 2, "disagree": 0, "too_close_to_tell": 1}, "mean_difference": 14.7, "mean_absolute_difference_as_percent_of_the_mean_size": 26.0, "mean_absolute_difference_in_changes_between_members_as_percent_of_their_mean_size": 69.4}, "PBEsol against r²SCAN+rVV10": {"on_each_member's_sign": {"agree": 3, "disagree": 0}, "on_each_pair's_order": {"agree": 2, "disagree": 0, "too_close_to_tell": 1}, "mean_difference": 1.13, "mean_absolute_difference_as_percent_of_the_mean_size": 2.1, "mean_absolute_difference_in_changes_between_members_as_percent_of_their_mean_size": 7.6}, "LDA against r²SCAN+rVV10": {"on_each_member's_sign": {"agree": 3, "disagree": 0}, "on_each_pair's_order": {"agree": 2, "disagree": 0, "too_close_to_tell": 1}, "mean_difference": -10.4, "mean_absolute_difference_as_percent_of_the_mean_size": 26.0, "mean_absolute_difference_in_changes_between_members_as_percent_of_their_mean_size": 89.3}}}, {"quantity": "the monoclinic phase's static permittivity normal to the film, with its long axis (when stress-free) at about 55° to the film's normal, its twofold axis at about 55° to the film's normal and the normal within its acute angle", "methods_and_checks": ["DFT, for one domain at 0 K, from structures that the learned potential PET-MAD proposed. Each functional has its own relaxations. Against measurements, the static permittivity of stress-free cells in r²SCAN+rVV10 had errors of −31 to +145% (8 values) in HfO2 and its alloys and −11 to +27% (6 values) in ZrO2 and its alloys."], "members": [{"member": "n = 0 (Hf16Zr16O64)", "note": "In every method the monoclinic cell lies 27 to 32% of the way from the pure phase to the tetragonal phase, so its permittivity can be far from an undistorted one's.", "r²SCAN+rVV10": 21.6, "r²SCAN": 22.0, "PBEsol": 22.1, "LDA": 21.0}, {"member": "n = 2 (Hf15Zr15Ce2O64)", "note": "In every method the monoclinic cell lies 34 to 39% of the way from the pure phase to the tetragonal phase, so its permittivity can be far from an undistorted one's.", "r²SCAN+rVV10": 27.4, "r²SCAN": 24.8, "PBEsol": 27.1}], "agreement": {"margin": 0.2, "all methods": {"on_each_member's_sign": {"agree": 2, "disagree": 0}, "on_each_pair's_order": {"agree": 1, "disagree": 0}}, "r²SCAN against r²SCAN+rVV10": {"on_each_member's_sign": {"agree": 2, "disagree": 0}, "on_each_pair's_order": {"agree": 1, "disagree": 0}, "mean_difference": -1.1, "mean_absolute_difference_as_percent_of_the_mean_size": 6.1, "mean_absolute_difference_in_changes_between_members_as_percent_of_their_mean_size": 51.7}, "PBEsol against r²SCAN+rVV10": {"on_each_member's_sign": {"agree": 2, "disagree": 0}, "on_each_pair's_order": {"agree": 1, "disagree": 0}, "mean_difference": 0.1, "mean_absolute_difference_as_percent_of_the_mean_size": 1.6, "mean_absolute_difference_in_changes_between_members_as_percent_of_their_mean_size": 13.8}}}]}